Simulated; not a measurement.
{"what": "Modifying a surface, as before an etch: H replaced by Br, on Ge(100)-(2×1), with one H on each dimer atom", "coverage": "6 exchanges in the cell, which is 4.7 per nm², or 3/4 for each (1×1) cell of the unreconstructed face", "series": "The coverage changes, through 1, 2, 4, 6 and 8 in the cell.", "method": "Plane-wave PAW DFT in our DFT code, with a smooth cutoff centred on 570 eV, a Γ-centred 3×3 mesh, a dipole correction, and Gaussian smearing of 0.02 eV, extrapolated to zero. Slabs and gases were relaxed in r²SCAN+rVV10. RPBE, rev-vdW-DF2 and HSE06 are single points on the r²SCAN+rVV10 structures and lattice, and of those only rev-vdW-DF2 has dispersion. The cell keeps the untreated lattice, so a modified layer can be strained. Energies have no zero-point, thermal or spin–orbit terms, and none is a barrier. Each slab's energy had a search for lower electronic states, spin-polarised ones included (a lighter one in HSE06). Each gas is the lowest of a few shapes, in each functional's own lowest spin, which needn't be the measured ground state.", "starting_surface": "Ge₅₆H₂₄, over 128.0 Å². The slab was cut from the bulk crystal, with 7 atomic layers and an H-capped back. The lowest 2 layers and their H are held.", "search": "Basin hopping with short anneals, on the learned potentials PET-MAD-XS and PET-MAD-S (1.6), which have no spin, tried 7,323 structures, with the added atoms on the surface, in its bonds and beneath it. The lowest structures on like materials and with other added elements were also tried here, first on a learned potential. The surface's own atoms could move, but none was added or lost beyond the exchange, which fixes only the net composition. A structure didn't count if a molecule had come off (but for a hydride that hydrogen bonds hold), if two like added atoms had bonded, if one lay among the held atoms, or if it stood over 6 Å above the starting top. DFT calculated 17 of them and relaxed 6, with PET-MAD-S choosing the optimiser's steps. The lowest in this cell needn't be the real surface's form, nor one that it can reach.", "known_errors": "This kind's check against measurements passed for structures, and missed for energies and levels. In r²SCAN+rVV10, 25 bond lengths of adatoms on metals, Si and Ge were off by a mean 1.3% (0.03 Å), and the commonest site was right in all 30 layers, though for I on Ni(100) the lowest structure was a rebuilt one, and not the measured overlayer. It overbound H, O, Cl and I on metals by a mean 12% of the bond to the free atom (0.41 eV in 14 cases, against a mark of 8%), and by 28% in the four with a halogen. On those 14, rev-vdW-DF2 erred by 12% and RPBE by 5%. They take the lowest calculated coverage, which can be below the measured one. In r²SCAN+rVV10, eight changes of a work function, ionisation energy or electron affinity were off by a mean 38% (0.51 eV, against a mark of 25%), and 11 of 12 measured signs were right. The largest error was 87% (2.6 eV), for O on diamond, where the search found a rebuilt layer that the real surface needn't have. No binding energy was checked on a semiconductor. Against nine measured enthalpies of reactions among main-group gases, the bare electronic energies were off by a mean 2% (0.16 eV) in r²SCAN+rVV10, 8% in RPBE, 5% in rev-vdW-DF2 and 2% in HSE06. Against four of tungsten's fluorides, which also lack spin–orbit coupling, r²SCAN+rVV10 overbound by a mean 7% (0.9 eV). Removal energies haven't been checked against measurements, and aren't etch rates. They can jump by several eV between coverages, with how well the hole heals. Of about 1,600 whose remaining atoms another calculation also reached, a fifth were over 10% lower with the rest in its lowest known form. RPBE's removal energies can be far below the others'. In one test each on Si, TiN and HfO₂, relaxing the slabs in RPBE at its own volume raised them by 1, 5 and 19% (up to 0.65 eV), which closed under a fifth of that difference. A second search, twice as hard and from another seed, ended over 0.05 eV a cell above or below the first in 3 of 78 plain overlayers, and in 33 of 76 rebuilt layers. Those 33 differed by a median 3% of the mean reaction energy (0.04 eV), and four by over 10%. On the same structures and one k-point, VASP differed from our DFT code by a mean 0.7% in both 173 reaction energies (0.01 eV) and 100 removal energies (0.03 eV).", "lowest_structure_in_r²SCAN+rVV10": "The added atoms lie on the surface, and break none of its back bonds.", "reaction_energies_eV (negative is downhill)": [{"reaction": "H(surface) + HBr(g) → Br(surface) + H₂(g)", "mean_from_the_starting_surface": {"r²SCAN+rVV10": -0.83, "RPBE": -0.61, "rev-vdW-DF2": -0.85, "HSE06": -0.61}, "methods_on_its_sign": "they agree", "mean_from_4_to_6_in_the_cell": {"r²SCAN+rVV10": -0.76, "RPBE": -0.49, "rev-vdW-DF2": -0.78, "HSE06": -0.51}}, {"reaction": "H(surface) + 1/2 Br₂(g) → Br(surface) + 1/2 H₂(g)", "mean_from_the_starting_surface": {"r²SCAN+rVV10": -1.35, "RPBE": -1.09, "rev-vdW-DF2": -1.29, "HSE06": -1.16}, "methods_on_its_sign": "they agree"}], "taking_off_an_atom": {"about": "The energy to take one atom of the surface into the gas, alone or with ligands from within 5 Å. PET-MAD-S ranked up to 12 unlike atoms that have enough within that reach, mostly with only their own and the nearest others, and DFT relaxed what the easiest of those left behind. That had no further search, so each value is an upper bound on its reaction's energy in this cell. A lone atom was taken from a modified site. Bonds and moves are net changes, since a like atom can drop into the hole. Only these products were tried.", "from_this_surface": [{"leaves_as": "GeBr(g)", "its_unpaired_electrons_in_r²SCAN+rVV10": 1, "energy_eV": {"r²SCAN+rVV10": 4.78, "RPBE": 3.25, "rev-vdW-DF2": 3.97, "HSE06": 4.48}, "methods_on_the_sign": "they agree", "bonds_cut": {"Ge–Ge": 3}, "its_ligands": "It had 1 of its 1 ligand already.", "atoms_tried": 8, "largest_move_of_the_rest_Å": 1.38}, {"leaves_as": "GeBr₂(g)", "its_unpaired_electrons_in_r²SCAN+rVV10": 0, "energy_eV": {"r²SCAN+rVV10": 3.96, "RPBE": 1.96, "rev-vdW-DF2": 2.91, "HSE06": 3.43}, "methods_on_the_sign": "they agree", "bonds_cut": {"Ge–Ge": 3, "Ge–Br": 1}, "its_ligands": "It had 1 of its 2 ligands, and took 1 from other atoms.", "atoms_tried": 7, "largest_move_of_the_rest_Å": 0.43}, {"leaves_as": "GeBr₄(g)", "its_unpaired_electrons_in_r²SCAN+rVV10": 0, "energy_eV": {"r²SCAN+rVV10": 5.11, "RPBE": 2.97, "rev-vdW-DF2": 4.15, "HSE06": 4.37}, "methods_on_the_sign": "they agree", "bonds_cut": {"Ge–Ge": 3, "Ge–Br": 3}, "its_ligands": "It had 1 of its 4 ligands, and took 3 from other atoms.", "atoms_tried": 2, "largest_move_of_the_rest_Å": 0.55}], "from_the_starting_surface": [{"leaves_as": "GeH(g)", "its_unpaired_electrons_in_r²SCAN+rVV10": 1, "energy_eV": {"r²SCAN+rVV10": 5.78, "RPBE": 4.53, "rev-vdW-DF2": 5.07, "HSE06": 5.62}, "methods_on_the_sign": "they agree", "bonds_cut": {"Ge–Ge": 3}, "its_ligands": "It had 1 of its 1 ligand already.", "atoms_tried": 3, "largest_move_of_the_rest_Å": 1.47, "with_the_rest_in_its_lowest_known_form": {"about": "Another calculation reached a lower structure of the remaining atoms, by taking GeI off the surface with H replaced by I (1 in the cell). Getting there from this one may take several hops, which weren't calculated.", "energy_eV": {"r²SCAN+rVV10": 5.58, "RPBE": 4.3, "rev-vdW-DF2": 4.84, "HSE06": 5.41}}}]}, "the_modified_layer": {"about": "All in r²SCAN+rVV10, as means over each group. For the surface's own atoms, two numbers are the values before and after the modification. Bonds are judged by distance. A back bond joins two of the starting surface's atoms, other than H and terminal groups, and counts as broken once it's 25% longer or another atom has gone into it. ICOHP (more negative for a stronger covalent bond, and not a bond energy) and the bond order ICOBI come from our DFT code's own, still provisional projection, and compare only between bonds of the same elements. Bader's charges are left out where their basins are in doubt. Löwdin's depend on the projection, and show only trends.", "added_atoms": [{"atoms": "6 Br, bonded to 1 Ge", "height_over_those_Å": 2.17, "Bader_charge_e": -0.43, "Löwdin_charge_e": -0.16, "Br–Ge": {"length_Å": 2.314, "ICOHP_eV": -5.85, "ICOBI": 0.93}}], "lowest_and_highest_added_atom_over_the_starting_top_Å": [0.65, 0.74], "mean_distance_to_the_nearest_like_added_atom_Å": {"Br": 4.07}, "the_surface's_atoms": [{"atoms": "6 Ge, bonded to 1 Br of the added atoms", "rise_Å": -0.03, "Bader_charge_e": [0.31, 0.41], "change_of_Löwdin_charge_e": 0.14, "back_bonds_an_atom": {"before": 3.0, "kept": 3.0}, "kept_back_bonds": {"to": "Ge", "length_Å": [2.463, 2.472], "ICOHP_eV": [-5.08, -4.98], "ICOBI": [0.9, 0.843]}}], "broken_back_bonds_in_the_cell": 0}, "levels_eV": {"about": "The edges are the highest filled and lowest empty levels on the mesh, from the vacuum over the top face. The whole slab's are often states of its untreated back, so the upper half's take only levels with a third or more of their weight above about the starting slab's middle, and can jump by 1 eV or more as a level crosses that share. They are a thin slab's, which may be surface states, and aren't the bulk's ionisation energy or electron affinity.", "edges": {"r²SCAN+rVV10": {"before": {"whole_slab": [-4.92, -3.54], "upper_half": [-4.92, -3.54]}, "after": {"whole_slab": [-5.97, -4.61], "upper_half": [-5.97, -4.61]}}, "HSE06": {"before": {"whole_slab": [-5.09, -3.35], "upper_half": [-5.09, -3.35]}, "after": {"whole_slab": [-6.2, -4.45], "upper_half": [-6.2, -4.45]}}}, "rise_of_the_vacuum_level_over_the_held_atoms'_potential": {"r²SCAN+rVV10": 1.12, "RPBE": 1.03, "rev-vdW-DF2": 1.02, "HSE06": 1.17}}, "other_structures": {"others_that_r²SCAN+rVV10_relaxed_to_within_0.01_to_0.2_eV_a_cell": 2, "some_with_other_sites_or_bonds (which needn't be the next lowest)": [{"r²SCAN+rVV10_energy_above_this_one_eV_a_cell": 0.31, "added_atoms": "6 Br bonded to 1 Ge. Broken bonds of the surface's own: 2. New ones: 2."}]}, "structure": {"about": "Relaxed in r²SCAN+rVV10, in Cartesian Å, and without its 55 deepest atoms.", "cell": [[11.313, 0.0, 0.0], [0.0, 11.313, 0.0], [0.0, 0.0, 30.0]], "added": ["Br 0.02 11.28 13.45", "Br 5.64 0.03 13.45", "Br 8.38 8.39 13.41", "Br 8.59 2.93 13.41", "Br 2.80 3.03 13.36", "Br 2.86 8.28 13.36"], "others": ["H 5.79 5.52 12.73", "H 11.18 5.79 12.73", "Ge 6.16 5.16 11.29", "Ge 10.81 6.16 11.29", "Ge 0.54 10.77 11.26", "Ge 5.12 0.55 11.26", "Ge 9.03 7.91 11.24", "Ge 7.94 3.41 11.24", "Ge 2.31 8.97 11.22", "Ge 3.34 2.34 11.22", "Ge 9.96 9.82 10.02", "Ge 7.01 1.49 10.02", "Ge 1.47 1.35 10.00", "Ge 4.19 9.97 10.00", "Ge 7.14 6.98 9.99", "Ge 9.83 4.34 9.99", "Ge 1.32 7.12 9.98", "Ge 4.34 4.20 9.98", "Ge 8.49 0.00 8.71"]}, "beyond_DFT": {"method": "The RPA is exact exchange and the random-phase approximation's correlation on PBEsol's orbitals, in our DFT code, as single points without spin on the r²SCAN+rVV10 structures, and rSE adds renormalised single excitations. The slabs have one shifted k-point, or 2×2 where that needed a large correction, and 10 Å or more of vacuum, and the response a cutoff of 200 eV, with our DFT code's own corrections for the mesh and that cutoff. A 2×2 mesh moved three such energies by at most 2%, and six with large corrections by 1 to 22% (about 0.02 eV at most). 400 eV moved three on Si(100) by about 1%. These values haven't been checked against measurements.", "k_mesh": "1×1", "reaction": "H(surface) + HBr(g) → Br(surface) + H₂(g)", "mean_from_the_starting_surface_eV": {"RPA": -0.82, "RPA+rSE": -0.9}}, "run_times": ["r²SCAN+rVV10 relaxation of the starting surface in our DFT code, with other functionals' single points (80 atoms): 1,788 s on 16 vCPUs (Intel Xeon).", "r²SCAN+rVV10 relaxations of a gas in our DFT code, with other functionals' single points, 7 runs (2 to 5 atoms): 29 to 864 s each on 8 vCPUs (AMD EPYC, Intel Xeon).", "relaxations with the treatment undone, on the learned potential PET-MAD-S (1.6): 46 s on 16 vCPUs (Intel Xeon).", "r²SCAN+rVV10 relaxations of the surfaces that products leave behind, in our DFT code, with other functionals' single points, 2 runs (75 to 78 atoms): 8,204 to 10,161 s each on 16 vCPUs (AMD EPYC, Intel Xeon).", "HSE06 single points in our DFT code, from r²SCAN+rVV10's states, 2 runs (80 atoms): 100 to 175 s each on one H100.", "a look for atoms to remove, on the learned potential PET-MAD-S (1.6), 2 runs: 38 to 40 s each on 16 vCPUs (Intel Xeon).", "basin hopping on the learned potentials PET-MAD-XS and PET-MAD-S (1.6), 2 runs (80 atoms): 895 to 899 s each on 16 vCPUs (AMD EPYC, Intel Xeon).", "r²SCAN+rVV10 relaxations of a coverage's candidates in our DFT code, with other functionals' single points, 2 runs (80 atoms): 1,271 to 1,767 s each on 16 vCPUs (AMD EPYC, AMD EPYC 9755).", "relaxations with a learned potential, and not DFT, 3 runs (80 atoms): 1 s each on one shared H100.", "the RPA on PBEsol's orbitals, in our DFT code, 3 runs (2 to 80 atoms): 11 to 57 s each on one H100.", "the RPA on PBEsol's orbitals, in our DFT code (2 atoms): 13 s on one H200."]}